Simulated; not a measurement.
{"fragment": "CH2CO", "formula": "C2H2O", "face": "Mo(110)", "about": "Part of a network of reactions for the thermal atomic layer deposition of Mo on itself. The slab was cut from the crystal at rev-vdW-DF2's lattice (a = 3.149 Å), and is 6.7 Å thick, with its lowest 50% of atoms held. In rev-vdW-DF2's tests of this slab with Cl, CO and an adatom, a finer k-mesh than the energies' moved an energy of adsorption by up to 0.03 eV (1.5%), a wider cell (where the site was the same) by 0.02 eV (0.8%), and more held layers by 0.02 eV (0.9%), where the percentages are of those energies' mean size. ", "method": "Plane-wave PAW DFT. rev-vdW-DF2 made the structures and vibrations, from starts that learned potentials proposed, and r²SCAN+rVV10, optB88-vdW and RPBE are single points on those structures. optB88-vdW is close kin to rev-vdW-DF2, so their agreement shows little, and RPBE has no dispersion, so it binds large fragments too weakly. A star marks what is adsorbed. Each fragment is alone in its cell on a clean face, where a film that grows is crowded and rough. Energies are electronic, with no zero-point energy unless they say so. The slab is Mo64, with its lowest 32 atoms held, in a cell of 1.12 nm² by 22.5 Å, with a dipole correction. Its k-mesh is 2×2 shifted for structures and 3×3 for energies, which are extrapolated from a Gaussian smearing of 0.2 eV. Each energy had a search for lower electronic states. rev-vdW-DF2's also tested for a magnet, and the other methods have spin only where it found one. Free molecules and solids were relaxed in rev-vdW-DF2 too, in cells and meshes of their own, and each method has one cutoff for them and the slab. Atoms count as bonded within 1.22 times the sum of their covalent radii plus 0.1 Å, and hollows of different stacking aren't told apart. Wavenumbers are with the slab held still, so by the reduced mass the stretch of a bond to one of its atoms is too low, by up to about half where that atom is much the lighter.", "search": "The learned potential PET-MAD relaxed 48 starts, which were made by docking it at random sites. It then tried 32 changes to the lowest. Another learned potential relaxed 96 more starts. DFT relaxed 5 of the proposed structures.", "known_errors": ["Against 9 binding energies of H, O and small molecules on Ru, Rh and Ir, derived from measurements, the mean absolute error was 0.33 eV (29% of the mean size) in rev-vdW-DF2, 0.49 (43%) in r²SCAN+rVV10, 0.33 (29%) in optB88-vdW and 0.29 (25%) in RPBE. In rev-vdW-DF2, all of them were too strong. RPBE's error is mostly that of NH₃ and two alkanes, which it binds too weakly or not at all. In rev-vdW-DF2, 7 differences between them of over 0.2 eV (0.61 on average) were 25% off, and 100% had the right sign. So rev-vdW-DF2 missed our pass mark (0.2 eV and 25%, with differences under 50% off and 85% right in sign). Trends between faces are barely tested. No measured case had a halogen, a precursor or a large ligand, or was on Mo or a compound.", "A random 75 early fragments were searched again, about three times as hard and from another seed. In rev-vdW-DF2 that found a state over 0.1 eV lower (3% of a mean formation energy) in 6 of them, by at most 0.8 eV. The larger ones among them had had about 50 to 65 starts on PET-MAD, where later ones have 112."], "adsorption_energy_eV": {"reaction": "CH2CO(g) → CH2CO*", "rev-vdW-DF2": -2.82, "r²SCAN+rVV10": -3.07, "optB88-vdW": -2.79, "RPBE": -1.85, "range": "1.22 eV, 46% of their mean size (0.28 eV without RPBE)", "signs": "agree"}, "formation_energy_eV": {"reaction": "2 CH4(g) + H2O(g) → CH2CO* + 4 H2(g)", "rev-vdW-DF2": 1.04, "r²SCAN+rVV10": 1.22, "optB88-vdW": 0.99, "RPBE": 2.1, "range": "1.11 eV, 83% of their mean size (0.23 eV without RPBE)", "signs": "agree"}, "desorption": {"about": "Whole, by detailed balance with an ideal gas, assuming that every collision sticks with no barrier, on 15 sites a nm². It may react sooner. The adsorbate's atoms vibrate harmonically on a rigid slab, with imaginary modes and those under 50 cm⁻¹ raised to that, which understates the entropy of what is loosely bound.", "°C": [200, 300, 400], "rev-vdW-DF2_zero_point_change_on_adsorbing_eV": 0.06, "free_energy_of_adsorption_at_10_Pa_eV": {"rev-vdW-DF2": [-1.47, -1.19, -0.92], "r²SCAN+rVV10": [-1.72, -1.44, -1.17], "optB88-vdW": [-1.44, -1.16, -0.89], "RPBE": [-0.49, -0.22, 0.06]}, "log10_rate_constant_per_s": {"rev-vdW-DF2": [-11.5, -6.4, -2.9], "r²SCAN+rVV10": [-14.2, -8.6, -4.7], "optB88-vdW": [-11.2, -6.2, -2.6], "RPBE": [-1.2, 2.1, 4.4], "range": [13.0, 10.7, 9.1], "range_without_RPBE": [3.0, 2.4, 2.1]}}, "in_rev-vdW-DF2": {"bonded": "C to 1 Mo; C to 3 Mo; O to 2 Mo", "bonds_to_the_slab_Å": {"C1–Mo(s)": [2.38], "C4–Mo(s)": [2.11, 2.41, 2.56], "O5–Mo(s)": [2.1, 2.22]}, "own_bonds_Å": {"C1–H2": 1.1, "C1–H3": 1.09, "C1–C4": 1.41, "C4–O5": 1.4}, "bader_charge_e": -1.16, "bader_charges_e": {"C1": -0.21, "H2": 0.04, "H3": 0.05, "C4": 0.02, "O5": -1.07}, "work_function_eV": {"clean": 4.84, "with_it": 4.76}, "d_band_centre_of_the_bonded_atoms_when_clean_eV": -0.21, "largest_move_of_a_slab_atom_Å": 0.15, "wavenumbers_cm-1": "167 196 236 302 377 448 559 592 818 830 1044 1237 1406 3005 3102", "poses_and_their_eV_above_it_on_the_structures_mesh": [["C to 1 Mo; C to 3 Mo; O to 2 Mo", 0.0], ["C to 1 Mo; C to 3 Mo; O to 2 Mo", 0.1], ["C to 2 Mo (×2); O to 2 Mo", 0.15], ["C to 2 Mo; H to 1 Mo; C to 3 Mo; O to 1 Mo", 0.3]], "structure_Å": "C1 0.00 0.00 2.40; H2 0.53 0.72 3.03; H3 0.02 -1.04 2.72; C4 -1.08 0.44 1.61; O5 -1.43 1.80 1.65; Mo(s) 0.67 -0.36 0.15; Mo(s) -2.11 -0.48 0.01; Mo(s) -0.18 2.23 0.02; Mo(s) -2.96 2.23 0.09"}, "run_times": ["a search for a fragment's poses with the learned potential PET-MAD (69 atoms): 144 s on 16 vCPUs (AMD EPYC).", "relaxations with a learned potential, and not DFT (69 atoms): 13 s on one shared H100.", "rev-vdW-DF2 relaxation of a slab, 6 runs (64 to 69 atoms): 29 to 173 s each on 16 vCPUs (AMD EPYC).", "rev-vdW-DF2 single point on a slab, with a search for lower electronic states, 3 runs (64 to 69 atoms): 19 to 242 s each on 16 vCPUs (AMD EPYC).", "r²SCAN+rVV10 single point on a slab, with a search for lower electronic states, 2 runs (64 to 69 atoms): 104 to 123 s each on 16 vCPUs (AMD EPYC).", "optB88-vdW single point on a slab, with a search for lower electronic states, 2 runs (64 to 69 atoms): 37 to 55 s each on 16 vCPUs (AMD EPYC).", "RPBE single point on a slab, with a search for lower electronic states, 2 runs (64 to 69 atoms): 32 to 51 s each on 16 vCPUs (AMD EPYC).", "rev-vdW-DF2 force constants of an adsorbate by finite differences in the DFT code (69 atoms): 355 s on 16 vCPUs (AMD EPYC)."]}